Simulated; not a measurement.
{"material": "amorphous Zr₀.₆Hf₀.₄O₂ on Si", "family": "amorphous insulators on silicon, germanium and other cubic channels", "design": {"channel": "Si", "host": "Zr", "guest": "Hf", "share": 0.4, "nitrogen": 0}, "what": "band alignment of amorphous Zr₀.₆Hf₀.₄O₂ and Si(001), as the mean of 10 stacks", "method": "A stack is periodic, with two abrupt interfaces on Si(001), and has no native oxide, interlayer, hydrogen or fixed charge. The insulator has just enough extra anions to take the electrons of the faces' cut bonds. The insulator was melted and quenched between the faces by the learned potential PET-MAD, with every mass set to 25 u, under restraints that keep the channel whole, its back bonds free of anions, the anions apart and the film unpolarised. Then r²SCAN relaxed it for up to about eight steps at one k-point, with the channel's inner planes held, and lined up the two sides by the potentials at their atoms. The insulator's edges are medians over 6 cells of the glass alone, which PET-MAD quenched and r²SCAN relaxed. They are from PBE0 with 1/ε∞ of exact exchange, in one snapshot of PET-MAD's zero-point and 300 K vibrations. The channel's edges are HSE06's at r²SCAN's lattice, with the valence edge raised as spin–orbit coupling raises r²SCAN's. The code is our DFT code, but for the channel's lattice and spin–orbit shift and the glass's ε∞, which are VASP's. The optical permittivity is from r²SCAN in VASP.", "check_against_measurements": {"summary": "This method failed its check, against internal photoemission from one group on 12 channels and photoemission from seven groups on silicon. Between channels, a change in the insulator's conduction edge over the channel's valence edge was 0.68 eV off (root mean square), where 0.5 was allowed and predicting no change gives 0.70. A change of insulator was 0.69 eV off for electrons, against 0.64, and 0.87 for holes, against 0.92. Without silica, both were about twice as far off as predicting no change. Against internal photoemission, the conduction edges of insulators other than silica lay 0.5 eV too low on silicon, on average, and 0.5 eV too high on germanium. Barriers for holes were 0.7 eV too high on average, and Al₂O₃'s and HfO₂'s on silicon 0.9 to 2.3 eV too high. Nine of the alloy channels weren't compared, SiGe among them. The channel's gap, which the barrier for electrons subtracts, is unchecked, as are the density, the permittivity and the bonds.", "properties": {}}, "caveats": ["The potential feels no long-range field, and it sets where the ions near the interface end up, and so the interface's dipole. Melting eight pairs again in r²SCAN moved their mean barriers by up to 0.7 eV, and the standard errors leave that out.", "A stack has a gap if r²SCAN gives it over 0.3 eV at its one k-point. The others are averaged in, and the mean is unsound if they are the majority.", "By our own rule, a cell is partly crystallised if its cations' strongest Bragg peak is over half a perfect crystal's. Glassy ones have 0.15 to 0.4 of it, and some lie between.", "The hybrid's gaps of these glasses can miss those of real films by about 2 eV either way. Silica's is 9.9 eV against a measured 8.9 (Afanas'ev and Stesmans, 2000)."], "why_null": "On silicon, melts by this potential put the conduction edges of Al₂O₃, AlN and ZrO₂ 0.9 to 1.7 eV below those from internal photoemission, so such melts' barriers are left null where the cations are mostly Al or mostly Zr.", "against_photoemission": "This very pair wasn't compared. In the check's ZrO₂ on Si, the insulator's conduction edge over the channel's valence edge is 0.57 eV below the median of 3 series of measurements (whose values span 1.0 eV), and the barrier for holes is 0.30 eV above the median of 3 series of measurements (whose values span 0.6 eV). This design may miss by another amount.", "percent_of_stacks_with_a_gap": 100.0, "channel_gap_ev": 1.117, "values": {"electron_barrier_ev": null, "hole_barrier_ev": null, "insulator_gap_ev": 5.633, "density_g_cm3": 6.857, "optical_permittivity": 4.459}, "standard_errors_of_sampling": {"electron_barrier_ev": null, "hole_barrier_ev": null, "insulator_gap_ev": 0.063, "density_g_cm3": 0.102, "optical_permittivity": 0.059}, "standard_deviation_between_stacks_ev": 0.215, "with_the_glass_edges_from": {"r2scan": {"electron_barrier_ev": null, "hole_barrier_ev": null}, "hse06": {"electron_barrier_ev": null, "hole_barrier_ev": null}, "dielectric_dependent_pbe0_at_rest": {"electron_barrier_ev": null, "hole_barrier_ev": null}}, "partly_crystallised_but_counted_with_the_rest": {"stacks": "0 of 10", "cells_of_the_glass": "0 of 6"}, "definitions": "The barrier for holes is the channel's valence edge less the insulator's, and that for electrons is the insulator's conduction edge less the channel's. By our own rule, the glass's valence edge passes over one filled level for every 20 anions, which in oxides usually puts it 0.2 to 0.7 eV under the highest, and with nitrogen can put it further. Its conduction edge passes over up to as many empty levels that are spread over fewer than ten atoms.", "run_times": ["r²SCAN and HSE06 on the channel's crystal in our DFT code (8 atoms): 26 s on 16 vCPUs (Intel Xeon).", "melt, quench and vibrations of the glass with PET-MAD, 6 runs (99 atoms): 1,718 to 1,877 s each on 4 vCPUs (AMD EPYC).", "r²SCAN relaxation of the glass in our DFT code, 6 runs (99 atoms): 141 to 843 s each on 16 vCPUs (AMD EPYC, Intel Xeon).", "levels of the glass in our DFT code, once with HSE06 and twice with dielectric-dependent PBE0, 6 runs (99 atoms): 269 to 452 s each on 16 vCPUs (AMD EPYC).", "melt and quench of the insulator on the channel with PET-MAD, 10 runs (209 atoms): 572 to 1,321 s each on 16 vCPUs (AMD EPYC, Intel Xeon).", "r²SCAN relaxation of the stack in our DFT code, 10 runs (209 atoms): 107 to 210 s each on 16 vCPUs (AMD EPYC, Intel Xeon)."]}